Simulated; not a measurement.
{"formula": "CoS2O6F2", "space_group": "P-3", "property": "orbital make-up of the electronic states", "method": {"name": "r²SCAN+U+rVV10 (U = 2.3 eV on Co), with Löwdin's projections of the states", "program": "our DFT code", "known_error": "In our tests on eleven compounds of Cr to Ni, VASP's U, which acts on other orbitals than our DFT code's, gave the d states 1 to 9 points more of the valence edge, in one made the lowest empty state another band's, and moved the d states' centre up by up to 0.4 eV and the anion's p down by up to 0.6 in the five where those were compared, while another choice of orbitals often changes a share by 10 to 60% of itself."}, "notes": ["Our DFT code projects the states on free atoms' orbitals, made orthogonal by Löwdin's method, and our own script averages over energy, so counts and shares are approximate.", "A shell's centre is the mean energy of the middle 80% of its filled states, over all its element's atoms, and its marks are the means around their 10% and 90% points. Its count includes its share of the bonds, so a formally empty shell has one too.", "What a shell has below the lowest energy that is counted, as in the 2s bands of N, O and F, is left out, so its count can be short.", "Energies are from the valence-band top, and states are counted down to −12 eV. A shell may have gaps between its marks, so its centre is a mean and needn't be a level. Weight in a distant band can pull a mark far out, and the centre too.", "The U lowers the filled states of the shell that it acts on and raises the empty ones, so these figures depend on its size.", "The shares of the highest filled and the lowest empty state are means over any states that are degenerate with them. Those within 0.3 eV can differ, since a flatter band nearby can outweigh that state.", "The rest of the states lies in shells that aren't named, such as most elements' outer s, or in no orbital, as between the atoms. Most metals' empty p shells aren't projected on, so their neighbours' counts and shares take in part of that weight.", "The remaining notes are on the crystal's structure and ground state.", "In our tests on oxides, the gap in r²SCAN with a U missed measured ones by 0.5 eV on average, and was about as often too wide as too narrow.", "r²SCAN+U+rVV10 can choose the wrong magnetic order, or give one to a crystal that really has none."], "caution": "The crystal's structure or ground state is in some doubt; see the notes after the results.", "values": {"filled_shells": {"Co 3d": {"electrons_per_atom": 7.2, "centre_eV": -2.2, "lower_mark_eV": -5.3, "upper_mark_eV": -0.2}, "S 3p": {"electrons_per_atom": 1.3, "centre_eV": -7.06, "lower_mark_eV": -9.0, "upper_mark_eV": -3.5}, "O 2p": {"electrons_per_atom": 4.9, "centre_eV": -3.73, "lower_mark_eV": -7.7, "upper_mark_eV": -1.4}, "F 2p": {"electrons_per_atom": 5.4, "centre_eV": -5.61, "lower_mark_eV": -9.4, "upper_mark_eV": -3.1}}, "shares_within_0.3_eV_of_the_valence_band_top_percent": {"Co 3d": 75, "O 2p": 23, "the rest": 1}, "shares_within_0.3_eV_of_the_conduction_band_bottom_percent": {"Co 3d": 95, "O 2p": 3, "S 3p": 1, "the rest": 1}, "shares_of_the_highest_filled_state_percent": {"Co 3d": 71, "O 2p": 28, "the rest": 1}, "shares_of_the_lowest_empty_state_percent": {"Co 3d": 94, "S 3p": 3, "O 2p": 1, "F 2p": 1, "the rest": 1}, "other_spins_edge_below_the_valence_band_top_eV": 0.33, "other_spins_edge_above_the_conduction_band_bottom_eV": 1.8, "top_and_bottom_have_opposite_spins": false}, "structure": {"cell": {"a": 4.958, "c": 6.661}, "sites": [["Co", "1a", 0, 0, 0], ["S", "2d", "1/3", "2/3", 0.2318], ["O", "6g", 0.0652, 0.3692, 0.1812], ["F", "2d", "1/3", "2/3", 0.4655]], "relaxed_in": "r²SCAN+U+rVV10 (U = 2.3 eV on Co)", "starting_structure": "a guess, made by putting other elements into another crystal's structure, and relaxing or resizing it with learned potentials"}, "ground_state": {"method": "r²SCAN+U+rVV10", "program": "our DFT code", "energy_above_hull_meV_per_atom": 0, "magnetic_order": "ferromagnetic", "kind_of_order_is_decided_in_this_method": false}, "notes_on_the_results": {"notes": ["The remaining notes are on the crystal's structure and ground state.", "The magnetic order is undecided, since the lowest states are too close to rank with confidence.", "The electrons with a U may settle in several states, and this is the lowest that a search found in this cell."]}, "run_times": {"this_property": ["Our DFT code, r²SCAN+U+rVV10 single point with density of states (11 atoms, 144 k-points, 1,521-point k-mesh for the density of states, spin-polarised): 30 s on 16 vCPUs (AMD EPYC)."]}}